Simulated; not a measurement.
{"material": "I4/mmm Pt₂Si(112) on I4/mcm Fe₂B(101)", "family": "joints between two conductors", "design": {"substrate": "Fe2B", "film": "Pt2Si", "fit": 1}, "method": "One abrupt interface between two stoichiometric slabs in vacuum, at 0 K, with the film strained to the substrate. Each crystal was relaxed beforehand in r²SCAN+rVV10 in VASP. The learned potential PET-MAD ranked its faces and endings, and with D3 chose the arrangement, and but for a ferromagnet set the film's thinning and inner displacements and each slab's far face, which DFT holds as they are. r²SCAN+rVV10 in our DFT code (PAW, 480 eV, dipole correction) relaxed up to 6 Å on each side of the interface, and the same atoms of each slab alone, for up to three pairs of endings. The values are those of the pair with the highest work of separation less what its two cuts cost in the potential.", "check_against_measurements": {"summary": "The works were compared with published values for 30 pairs. The 6 pairs of solid elements, whose values rest on estimated surface energies, were 0.27 J/m² off (root mean square), but the 24 of a metal on a carbide, nitride or boride, mostly measured as liquid drops and then raised by 28% (the median by which the solid metals' calculated surface energies exceed their liquids' measured surface tensions), were 1.3 J/m² too high on average, and their differences hardly beat predicting none (1.15 against 1.26 J/m²). The work functions of 41 faces, nearly all of elements, were 0.31 eV off, and 0.11 eV too low on average. Works between other compounds, and the distance, are unchecked. About a fifth of the library was added after this comparison: most of its magnets, ordered alloys and semimetals, every crystal of over 24 atoms, and those with Pr, Nd or a noble gas.", "properties": {"work of separation": {"bar": "missed, with an error in a change of 1.18 J/m², against a bar of 0.45 and 1.44 for predicting no change", "least_change_taken_as_resolved": "1.45 J/m²"}, "contact potential": {"bar": "missed, with an error in a change of 0.41 eV, against a bar of 0.30 and 0.82 for predicting no change", "least_change_taken_as_resolved": "0.45 eV"}}}, "warnings": ["Nothing tests whether the two crystals would react, or whether this interface could be grown. Other faces, endings or oxygen contents can give very different values."], "caution": "Some of these results are doubtful; see the notes after them.", "substrate": {"formula": "Fe2B", "space_group": "I4/mcm", "lattice_lengths_A": [5.081, 5.081, 4.226], "face": "(101)", "cells_in_the_ending": 1, "outer_planes_before_relaxing": "FeB, Fe at 0.5 Å, FeB at 1.8 Å, Fe at 2.2 Å", "bare_work_function_eV": 4.22}, "film": {"formula": "Pt2Si", "space_group": "I4/mmm", "lattice_lengths_A": [3.938, 3.938, 5.954], "face": "(112)", "cells_in_the_ending": 1, "outer_planes_before_relaxing": "Pt₂Si, Pt₂Si at 2.0 Å", "bare_work_function_eV": 5.28}, "fit": "3 cells of Pt₂Si(112) on 4 of Fe₂B(101), with [11-1] along [1-1-1], in 67.2 Å² and 138 atoms; the film is strained by +2.3% and −3.6% in the plane and +0.4% along its normal", "values": {"work_of_separation_J_per_m2": 3.43, "shortest_distance_across_A": 2.17, "contact_potential_eV": 1.05}, "standard_errors": {}, "definitions": {"work_of_separation_J_per_m2": "The energy to part the interface into two relaxed slabs, with the film still strained.", "shortest_distance_across_A": "The shortest distance between an atom of the substrate and one of the film.", "contact_potential_eV": "The film's work function less the substrate's, on the bare faces that join."}, "search": ["the learned potential PET-MAD, with D3's dispersion, relaxed 32 placings, and has a work of separation of 4.54 J/m² for this one", "Fe₂B ends, before relaxing and in one cell of its face, in FeB, Fe at 0.5 Å, FeB at 1.8 Å, Fe at 2.2 Å", "Pt₂Si ends, before relaxing and in one cell of its face, in Pt₂Si, Pt₂Si at 2.0 Å", "the potential has no spin, and was given Cr in place of Fe", "in the search, ferromagnetic Fe₂B kept its bulk's structure throughout"], "other_endings": [], "bonding": "shortest distance across 2.17 Å (Pt–B, the film's atom first); contacts within 1.17 times their covalent radii and 0.7 Å of both atoms' shortest: Pt–B 6.0 per nm² at 2.17–2.35 Å, Si–B 3.0 per nm² at 2.19–2.23 Å, Si–Fe 16.4 per nm² at 2.39–2.76 Å, Pt–Fe 28.3 per nm² at 2.51–3.01 Å", "structure": {"cell_A": [[4.168, 0.0, 0.0], [0.116, 16.112, 0.0], [0.0, 0.0, 35.84]], "symbols": "Fe B Fe Fe B Fe Fe B Fe Fe B Fe Fe B Fe Fe B Fe Fe B Fe Fe B Fe Fe B Fe Fe B Fe Fe B Fe Fe B Fe Fe B Fe Fe B Fe Fe B Fe Fe B Fe Fe B Fe Fe B Fe Fe B Fe Fe B Fe Fe B Fe Fe B Fe Fe B Fe Fe B Fe Fe B Fe Fe B Fe Fe B Fe Fe B Fe Pt Pt Si Pt Pt Si Pt Pt Si Pt Pt Si Pt Pt Si Pt Pt Si Pt Pt Si Pt Pt Si Pt Pt Si Pt Pt Si Pt Pt Si Pt Pt Si Pt Pt Si Pt Pt Si Pt Pt Si Pt Pt Si Pt Pt Si Pt Pt Si", "substrate_atoms": 84, "positions_from_the_learned_potential_A": [[1.74, 3.48, 6.84], [1.72, 1.32, 7.11], [3.81, 1.86, 7.37], [3.81, 4.0, 8.46], [0.65, 0.5, 8.73], [1.7, 2.38, 9.0], [3.77, 1.83, 10.08], [0.65, 3.71, 10.35], [1.66, 0.21, 10.62], [1.66, 2.35, 11.71], [3.75, 2.88, 11.98], [3.73, 0.73, 12.25], [1.63, 0.18, 13.33], [2.68, 2.06, 13.6], [0.59, 2.59, 13.87], [3.69, 0.7, 14.96], [1.61, 1.24, 15.23], [2.66, 3.11, 15.5], [0.56, 2.56, 16.58], [0.54, 0.41, 16.85], [2.62, 0.94, 17.12], [2.82, 7.5, 6.84], [2.79, 5.35, 7.11], [0.71, 5.88, 7.37], [0.71, 8.03, 8.46], [1.72, 4.53, 8.73], [2.77, 6.41, 9.0], [0.67, 5.86, 10.08], [1.72, 7.73, 10.35], [2.74, 4.24, 10.62], [2.74, 6.38, 11.71], [0.65, 6.91, 11.98], [0.63, 4.76, 12.25], [2.7, 4.21, 13.33], [3.75, 6.09, 13.6], [1.66, 6.62, 13.87], [0.59, 4.73, 14.96], [2.68, 5.26, 15.23], [3.73, 7.14, 15.5], [1.63, 6.59, 16.58], [1.61, 4.44, 16.85], [3.69, 4.97, 17.12], [3.89, 11.53, 6.84], [3.87, 9.38, 7.11], [1.78, 9.91, 7.37], [1.78, 12.05, 8.46], [2.79, 8.56, 8.73], [3.84, 10.43, 9.0], [1.74, 9.88, 10.08], [2.79, 11.76, 10.35], [3.81, 8.27, 10.62], [3.81, 10.41, 11.71], [1.72, 10.94, 11.98], [1.7, 8.79, 12.25], [3.77, 8.24, 13.33], [0.65, 10.11, 13.6], [2.74, 10.65, 13.87], [1.66, 8.76, 14.96], [3.75, 9.29, 15.23], [0.63, 11.17, 15.5], [2.7, 10.62, 16.58], [2.68, 8.47, 16.85], [0.59, 9.0, 17.12], [0.79, 15.56, 6.84], [0.77, 13.41, 7.11], [2.85, 13.94, 7.37], [2.85, 16.08, 8.46], [3.87, 12.59, 8.73], [0.75, 14.46, 9.0], [2.82, 13.91, 10.08], [3.87, 15.79, 10.35], [0.71, 12.29, 10.62], [0.71, 14.43, 11.71], [2.79, 14.97, 11.98], [2.77, 12.82, 12.25], [0.67, 12.27, 13.33], [1.72, 14.14, 13.6], [3.81, 14.67, 13.87], [2.74, 12.79, 14.96], [0.65, 13.32, 15.23], [1.7, 15.2, 15.5], [3.77, 14.65, 16.58], [3.75, 12.5, 16.85], [1.66, 13.03, 17.12], [0.75, 0.08, 28.9], [0.85, 13.54, 28.9], [2.94, 14.87, 29.0], [2.88, 13.51, 26.94], [2.78, 0.1, 26.94], [0.7, 1.44, 26.96], [0.58, 0.09, 24.92], [0.68, 13.53, 24.92], [2.77, 14.87, 24.93], [2.78, 13.53, 22.94], [2.62, 0.09, 22.84], [0.51, 1.44, 22.82], [0.51, 0.09, 20.8], [0.83, 13.55, 21.03], [2.8, 14.84, 20.71], [3.66, 13.48, 18.79], [1.61, 15.23, 18.37], [0.49, 1.42, 18.75], [0.83, 10.82, 28.9], [0.81, 8.17, 28.9], [2.9, 9.5, 29.0], [2.84, 8.14, 26.94], [2.86, 10.84, 26.94], [0.78, 12.18, 26.96], [0.66, 10.83, 24.92], [0.64, 8.16, 24.92], [2.73, 9.49, 24.93], [2.58, 8.12, 22.91], [2.66, 10.85, 22.97], [0.64, 12.21, 22.95], [0.46, 10.87, 21.01], [0.41, 8.15, 20.84], [2.53, 9.53, 21.01], [2.45, 8.39, 18.93], [2.51, 11.12, 19.23], [0.48, 11.13, 18.09], [0.79, 5.45, 28.9], [0.77, 2.8, 28.9], [2.86, 4.13, 29.0], [2.8, 2.77, 26.94], [2.82, 5.47, 26.94], [0.74, 6.81, 26.96], [0.62, 5.46, 24.92], [0.6, 2.78, 24.92], [2.69, 4.12, 24.93], [2.56, 2.76, 22.86], [2.51, 5.44, 22.87], [0.46, 6.78, 22.88], [0.27, 5.46, 20.88], [0.31, 2.77, 20.73], [2.38, 4.06, 20.8], [2.49, 3.07, 18.46], [2.28, 5.72, 19.06], [0.2, 6.94, 18.58]], "relaxed_positions_A": [[1.74, 3.48, 6.84], [1.72, 1.32, 7.11], [3.81, 1.86, 7.37], [3.81, 4.0, 8.46], [0.65, 0.5, 8.73], [1.7, 2.38, 9.0], [3.77, 1.83, 10.08], [0.65, 3.71, 10.35], [1.66, 0.21, 10.62], [1.66, 2.35, 11.71], [3.75, 2.88, 11.98], [3.74, 0.73, 12.24], [1.64, 0.21, 13.34], [2.73, 2.1, 13.55], [0.64, 2.59, 13.89], [3.66, 0.72, 14.93], [1.56, 1.22, 15.28], [2.69, 3.07, 15.52], [0.58, 2.6, 16.64], [0.6, 0.46, 16.76], [2.71, 0.96, 17.08], [2.82, 7.5, 6.84], [2.79, 5.35, 7.11], [0.71, 5.88, 7.37], [0.71, 8.03, 8.46], [1.72, 4.53, 8.73], [2.77, 6.41, 9.0], [0.67, 5.86, 10.08], [1.72, 7.73, 10.35], [2.74, 4.24, 10.62], [2.74, 6.38, 11.71], [0.65, 6.91, 11.98], [0.65, 4.75, 12.24], [2.71, 4.23, 13.36], [3.8, 6.11, 13.53], [1.7, 6.6, 13.9], [0.57, 4.73, 14.93], [2.63, 5.21, 15.32], [3.72, 7.08, 15.46], [1.62, 6.58, 16.67], [1.73, 4.43, 16.81], [3.85, 5.01, 17.1], [3.89, 11.53, 6.84], [3.87, 9.38, 7.11], [1.78, 9.91, 7.37], [1.78, 12.05, 8.46], [2.79, 8.56, 8.73], [3.84, 10.43, 9.0], [1.74, 9.88, 10.08], [2.79, 11.76, 10.35], [3.81, 8.27, 10.62], [3.81, 10.41, 11.71], [1.72, 10.94, 11.98], [1.7, 8.78, 12.24], [3.76, 8.25, 13.32], [0.66, 10.14, 13.56], [2.73, 10.64, 13.89], [1.57, 8.75, 14.92], [3.65, 9.24, 15.25], [0.58, 11.12, 15.51], [2.63, 10.59, 16.64], [2.66, 8.47, 16.63], [0.51, 8.89, 17.1], [0.79, 15.56, 6.84], [0.77, 13.41, 7.11], [2.85, 13.94, 7.37], [2.85, 16.08, 8.46], [3.87, 12.59, 8.73], [0.75, 14.46, 9.0], [2.82, 13.91, 10.08], [3.87, 15.79, 10.35], [0.71, 12.29, 10.62], [0.71, 14.43, 11.71], [2.79, 14.97, 11.98], [2.77, 12.81, 12.24], [0.66, 12.28, 13.34], [1.74, 14.18, 13.56], [3.82, 14.68, 13.88], [2.66, 12.79, 14.92], [0.57, 13.3, 15.26], [1.68, 15.17, 15.49], [3.72, 14.73, 16.58], [3.73, 12.58, 16.69], [1.66, 13.0, 17.08], [0.77, 0.08, 28.89], [0.87, 13.55, 28.89], [2.96, 14.87, 29.0], [2.89, 13.52, 26.93], [2.8, 0.11, 26.93], [0.72, 1.44, 26.96], [0.6, 0.09, 24.91], [0.7, 13.53, 24.91], [2.79, 14.87, 24.92], [2.81, 13.54, 22.91], [2.65, 0.09, 22.84], [0.54, 1.44, 22.83], [0.52, 0.09, 20.82], [0.85, 13.56, 20.98], [2.83, 14.86, 20.66], [3.63, 13.47, 18.75], [1.57, 15.29, 18.36], [0.57, 1.47, 18.75], [0.85, 10.82, 28.89], [0.83, 8.17, 28.89], [2.92, 9.5, 29.0], [2.86, 8.15, 26.93], [2.88, 10.85, 26.93], [0.8, 12.18, 26.96], [0.68, 10.84, 24.91], [0.66, 8.16, 24.91], [2.75, 9.5, 24.92], [2.61, 8.13, 22.9], [2.69, 10.86, 22.96], [0.67, 12.22, 22.93], [0.47, 10.89, 21.0], [0.44, 8.18, 20.84], [2.53, 9.52, 20.97], [2.49, 8.39, 18.79], [2.5, 11.1, 19.21], [0.46, 11.12, 18.05], [0.81, 5.45, 28.89], [0.79, 2.8, 28.89], [2.88, 4.13, 29.0], [2.82, 2.78, 26.93], [2.84, 5.48, 26.93], [0.76, 6.81, 26.96], [0.64, 5.47, 24.91], [0.62, 2.79, 24.91], [2.71, 4.13, 24.92], [2.6, 2.77, 22.85], [2.56, 5.45, 22.87], [0.5, 6.8, 22.88], [0.35, 5.47, 20.88], [0.38, 2.79, 20.74], [2.44, 4.07, 20.81], [2.57, 3.04, 18.52], [2.4, 5.7, 19.04], [0.32, 6.94, 18.75]], "largest_force_eV_per_A": 0.049}, "notes_on_the_results": {"warnings": ["The interface has rearranged, moving an atom of Si in Pt₂Si by 1.3 Å. The work includes that, and another search could end elsewhere."]}, "run_times": ["structure search with the learned potential PET-MAD and D3 (138 atoms): 277 s on 16 vCPUs (AMD EPYC).", "r²SCAN+rVV10 relaxation of a slab in our DFT code, 3 runs (54 to 138 atoms): 72 to 1,736 s each on 16 vCPUs (AMD EPYC, Intel Xeon).", "r²SCAN+rVV10 single point of a slab in our DFT code (138 atoms): 369 s on 60 vCPUs (AMD EPYC).", "r²SCAN+rVV10 single point of a slab in our DFT code, 2 runs (54 to 84 atoms): 41 to 162 s each on 16 vCPUs (AMD EPYC).", "r²SCAN+rVV10 single point of a slab in our DFT code, with no result as it stopped with an error, 2 runs: 382 to 414 s each on 16 vCPUs (AMD EPYC)."]}